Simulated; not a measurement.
{"subject": "Diffusion of one Rh adatom at a B step (with a triangular microfacet), with Ru in every second site of its edge, of Rh(111)", "series": ["Rh adatoms at a B step (with a triangular microfacet) of Rh(111), with a solute in its edge, in which the solute changes"], "substrate": "The cell has Rh₉₄Ru₂ and one adatom, in 10.69 × 12.54 Å at 90°, and is 24.7 Å high. It was cut from the fcc crystal (a = 3.780 Å in PBEsol), with close-packed rows along x, and its lowest 48 atoms are held. The slab is the vicinal (3 3 2) face, whose straight steps have no kinks and lie only five or six rows apart. The added element's arrangement is a chosen model, and wasn't compared with others, such as mixed, clustered or misfitted ones. The clean slab was relaxed in each semilocal method, also from one random shake, which found nothing lower by over 0.02 eV. No other reconstruction was tried, whatever the real face does.", "method": {"PBEsol": "Plane-wave PAW in the DFT code, with a cutoff of 420 eV (the middle of a smooth one), 3 × 3 k-points centred on Γ, Gaussian smearing of 0.15 eV extrapolated to zero, and a dipole correction. Spin is collinear, with a free moment. Each site and saddle is converged to 0.03 eV/Å on DFT's own forces, and each saddle's DFT curvature along its path is negative or nearly zero, unless a doubt says otherwise. Forces had an SCF tolerance of 1e-6 eV an atom, which is looser than the default. Each energy had the default, and the program's search for lower electronic states. In a magnetic slab that search keeps the order of the slab's moments.", "r²SCAN+rVV10": "Converged in the same way at its own lattice constant (+0.2%), with a cutoff of 450 eV. It had a search of its own, from PBEsol's paths.", "RPBE": "Converged in the same way at its own lattice constant (+1.9%), with a cutoff of 420 eV. Its points began at PBEsol's, and it had no search of its own for other sites or paths.", "search": "The learned potential PET-MAD-S v1.6.0, corrected to this case's 40 PBEsol points, proposed the structures. From 26 unlike places it found 8 sites and traced 6 paths between sites, and 6 exchanges with one surface atom, of which DFT followed the lowest if it came within about 0.6 eV of the hops. Every energy here is DFT's, but which sites a saddle joins, and the stability of each point in other directions, rest on that corrected potential.", "left_out": "The energies have no zero-point or thermal part, and no spin–orbit coupling. The cell is neutral, and the surface has no defects but those named."}, "known_errors": ["Against 5 measured barriers along steps, r²SCAN+rVV10's median error is 35% (0.27 eV), and against 10 measured Ehrlich–Schwoebel barriers it is 0.15 eV (120% of their mean size), with 0.68 eV the worst. PBEsol's are 39% and 136%, and RPBE's 30% and 98%. Always guessing the median measured value would err by 18% and 0.05 eV (44%), so both miss our marks. It was noticed afterwards that one measured descent probably counts from a trap at the step's brink. Counted so, r²SCAN+rVV10's median error falls to 0.10 eV (85%), which still misses. Real steps have kinks, at which descent can be easier. On flat faces, mostly of metals, r²SCAN+rVV10's barriers have a median error of 26% against 87 measurements, which misses our mark of 20%.", "Against 26 measured adsorption energies of metal atoms, nearly all on metals, r²SCAN+rVV10's median error is 26% (0.53 eV; always guessing the measured median gives 15%), and it binds too strongly in 21. That misses our mark of 10%.", "A harder search from other starts, begun on another potential, was made for 7 random cases of this sort (1 slower one had not ended, and may do worse). It changed none of 27 barriers by over 0.03 eV, and 1 more had a value in only one of the searches. Rearranged structures are only met by chance, and it met one over 0.1 eV below the usual search's lowest in none of those cases.", "In 4 random cases at steps, one more layer with a finer k-mesh and more vacuum changed barriers by a mean of 0.02 eV (4% of their mean size) and at most 0.05 eV, and adsorption energies by a mean of 0.01 eV (1% or less of their mean size) and at most 0.01 eV. It changed one case's Ehrlich–Schwoebel barriers by more, from +0.09 to -0.06 eV by a hop, and from -0.07 to -0.16 by exchange. Wider terraces weren't tried. "], "meanings": "An adsorption energy is from the clean slab and the free atom, and is negative where the atom binds. The terrace's hop runs along the step, between the first and second rows behind the edge's own. A barrier for descending counts from the lowest site at the brink, or from the terrace's if the brink has none. An Ehrlich–Schwoebel barrier is the descent's saddle less that of the terrace's hop. In an exchange the adatom takes the place of an atom of the edge, and pushes it out to the step's foot. Exchange on the terrace and along the foot isn't covered, though on some (100) faces it is the terrace's easier move.", "doubts": ["Some of these results are doubtful; see the notes after them."], "energies_eV": {"barrier for hopping along the step's foot": {"PBEsol": 0.802, "r²SCAN+rVV10": 0.703, "RPBE": 0.706}, "barrier for descending by a hop": {"PBEsol": 0.294, "r²SCAN+rVV10": 0.33, "RPBE": 0.222}, "Ehrlich–Schwoebel barrier, by a hop": {"PBEsol": -0.095, "r²SCAN+rVV10": 0.058, "RPBE": -0.175}, "barrier for descending by exchange": {"PBEsol": 0.387, "r²SCAN+rVV10": 0.18, "RPBE": 0.406}, "Ehrlich–Schwoebel barrier, by exchange": {"PBEsol": -0.002, "r²SCAN+rVV10": -0.091, "RPBE": 0.009}, "energy at the step's foot, from the terrace": {"PBEsol": -1.161, "r²SCAN+rVV10": -1.03, "RPBE": -0.899}, "adsorption energy at the step's foot": {"PBEsol": -6.175, "r²SCAN+rVV10": -5.267, "RPBE": -4.606}}, "agreement_between_methods": ["The barrier for hopping along the step's foot spans 0.099 eV among these 3 methods, or 13% of their mean size.", "They disagree on the sign of the Ehrlich–Schwoebel barrier, by a hop.", "The adsorption energy at the step's foot spans 1.569 eV among these 3 methods, or 29% of their mean size.", "Of descent by a hop and descent by exchange, descent by a hop is lower in PBEsol and RPBE, while descent by exchange is lower in r²SCAN+rVV10."], "rates_per_second": {"about": "At 25, 100, 250 and 400 °C, for crossing one copy of that saddle from the site that its barrier counts from, by transition-state theory with no tunnelling or recrossing. Every method takes PBEsol's prefactors, which treat the adatom alone, on a held slab, as a quantum harmonic oscillator. The prefactors haven't been checked against measurements, and an error of 0.1 eV in a barrier changes a rate 49-fold at 25 °C and 5.6-fold at 400 °C.", "hopping on the terrace": {"prefactor": "2.4e12, 2.4e12, 2.4e12, 2.4e12 (from vibrations of 2.8, 2.9 and 5.9 THz at the site, and 3.5 and 5.9 THz across the saddle)", "PBEsol": "9.2e7, 7.1e8, 7.2e9, 2.6e10", "r²SCAN+rVV10": "6.2e8, 3.2e9, 2.1e10, 6.1e10", "RPBE": "3.2e8, 1.9e9, 1.5e10, 4.6e10", "fastest_over_slowest": "6.7, 4.6, 3, 2.3"}, "hopping along the step's foot": {"prefactor": "1.7e12, 1.7e12, 1.7e12, 1.7e12 (from vibrations of 2.2, 3.5 and 5.7 THz at the site, and 4.9 and 5.2 THz across the saddle)", "PBEsol": "4.7e-2, 2.5e1, 3.2e4, 1.7e6", "r²SCAN+rVV10": "2.2e0, 5.5e2, 2.9e5, 9.3e6", "RPBE": "2.0e0, 5.0e2, 2.7e5, 8.9e6", "fastest_over_slowest": "47, 22, 9, 5.5"}, "descending by a hop": {"prefactor": "1.7e12, 1.7e12, 1.7e12, 1.7e12 (from vibrations of 2.1, 3.2 and 6.3 THz at the site, and 4.0 and 6.2 THz across the saddle)", "PBEsol": "1.8e7, 1.8e8, 2.5e9, 1.1e10", "r²SCAN+rVV10": "4.4e6, 5.8e7, 1.1e9, 5.7e9", "RPBE": "3.0e8, 1.7e9, 1.2e10, 3.6e10", "fastest_over_slowest": "67, 29, 11, 6.4"}, "descending by exchange": {"prefactor": "2.4e12, 2.4e12, 2.4e12, 2.4e12 (assumed to be that for hopping on the terrace, so these rates may be tenfold off or more)", "PBEsol": "6.8e5, 1.4e7, 4.4e8, 3.0e9", "r²SCAN+rVV10": "2.1e9, 8.8e9, 4.4e10, 1.1e11", "RPBE": "3.2e5, 7.8e6, 2.9e8, 2.2e9", "fastest_over_slowest": "6.6e3, 1.1e3, 1.5e2, 49"}}, "sites_and_saddles_in_PBEsol": {"terrace site": {"nearest_neighbours_A": "2 Rh at 2.44, 1 Rh at 2.45", "distance_beyond_the_edge's_row_A": -2.99, "height_over_the_edge's_row_A": 1.92, "most_displaced_atom_of_the_slab": "Rh, by 0.10 Å", "adatom's_Bader_charge_e": 0.0, "adatom's_Hirshfeld_moment_muB": 0.0, "change_in_the_work_function_eV": -0.31, "atoms_around_the_adatom_A": "Rh 0.00 0.00 0.00; Rh 1.40 1.11 -1.66; Rh -1.40 1.10 -1.66; Rh 0.00 -1.27 -2.09; Rh 0.00 3.30 -1.35; Rh 2.68 -1.19 -2.12; Rh -2.68 -1.19 -2.12"}, "saddle on the terrace": {"nearest_neighbours_A": "1 Rh at 2.38, 1 Rh at 2.39", "distance_beyond_the_edge's_row_A": -3.35, "height_over_the_edge's_row_A": 1.93, "most_displaced_atom_of_the_slab": "Rh, by 0.12 Å", "adatom's_Bader_charge_e": 0.01, "adatom's_Hirshfeld_moment_muB": 0.0, "change_in_the_work_function_eV": -0.31, "adatom's_rough_share_of_the_motion_along_the_path": 0.94, "atoms_around_the_adatom_A": "Rh 0.00 0.00 0.00; Rh -0.69 -0.91 -2.09; Rh 0.76 1.54 -1.66; Rh -1.91 1.40 -1.62; Rh 2.02 -0.84 -2.01; Ru -0.62 3.64 -1.37; Rh -3.32 -0.85 -2.06; Rh 0.72 -3.14 -2.47; Rh 3.41 1.44 -1.68; Rh 0.72 0.28 -4.06"}, "site at the brink": {"energy_over_the_terrace_site_eV": -0.128, "nearest_neighbours_A": "1 Ru at 2.31, 1 Rh at 2.46, 1 Rh at 2.62", "distance_beyond_the_edge's_row_A": -0.34, "height_over_the_edge's_row_A": 1.88, "most_displaced_atom_of_the_slab": "Rh, by 0.13 Å", "adatom's_Bader_charge_e": -0.07, "adatom's_Hirshfeld_moment_muB": 0.0, "change_in_the_work_function_eV": -0.29, "atoms_around_the_adatom_A": "Rh 0.00 0.00 0.00; Ru 1.30 0.62 -1.81; Rh -1.59 0.66 -1.75; Rh -0.13 -1.54 -2.11; Rh 2.55 -1.55 -2.15; Rh -2.83 -1.56 -2.15; Rh -0.12 1.91 -3.64"}, "saddle of the descent by a hop": {"energy_over_the_terrace_site_eV": 0.166, "nearest_neighbours_A": "1 Ru at 2.25, 1 Rh at 2.38", "distance_beyond_the_edge's_row_A": 0.98, "height_over_the_edge's_row_A": 1.45, "most_displaced_atom_of_the_slab": "Rh, by 0.18 Å", "adatom's_Bader_charge_e": -0.06, "adatom's_Hirshfeld_moment_muB": 0.0, "change_in_the_work_function_eV": -0.25, "adatom's_rough_share_of_the_motion_along_the_path": 0.99, "atoms_around_the_adatom_A": "Rh 0.00 0.00 0.00; Ru -1.38 -0.72 -1.63; Rh 1.65 -0.70 -1.57; Rh 0.13 0.53 -3.41; Rh 0.13 -2.88 -1.94; Rh -3.89 -0.71 -1.60; Rh -2.54 0.56 -3.44"}, "saddle of the descent by exchange": {"energy_over_the_terrace_site_eV": 0.259, "nearest_neighbours_A": "1 Ru at 2.32, 2 Rh at 2.48", "distance_beyond_the_edge's_row_A": -0.71, "height_over_the_edge's_row_A": 1.35, "most_displaced_atom_of_the_slab": "Ru, by 1.08 Å, with its neighbours 1 Rh at 2.32, 2 Rh at 2.42, 2 Rh at 2.74 Å", "adatom's_Bader_charge_e": -0.08, "adatom's_Hirshfeld_moment_muB": 0.24, "cell's_moment_muB": 1.14, "change_in_the_work_function_eV": -0.13, "adatom's_rough_share_of_the_motion_along_the_path": 0.28, "atoms_around_the_adatom_A": "Rh 0.00 0.00 0.00; Ru 0.00 1.98 -1.21; Rh -1.39 -1.34 -1.55; Rh 1.39 -1.34 -1.55; Rh 2.54 0.96 -1.20; Rh -2.54 0.96 -1.20; Rh 0.00 -0.11 -3.48; Rh 0.00 -3.56 -1.96; Rh -1.39 2.17 -3.18; Rh 1.39 2.17 -3.18"}, "site at the step's foot": {"energy_over_the_terrace_site_eV": -1.161, "nearest_neighbours_A": "1 Ru at 2.48, 1 Rh at 2.51, 1 Rh at 2.56, 1 Rh at 2.66, 1 Rh at 2.72", "distance_beyond_the_edge's_row_A": 2.24, "height_over_the_edge's_row_A": -0.02, "most_displaced_atom_of_the_slab": "Rh, by 0.09 Å", "adatom's_Bader_charge_e": -0.05, "adatom's_Hirshfeld_moment_muB": 0.0, "change_in_the_work_function_eV": -0.05, "atoms_around_the_adatom_A": "Rh 0.00 0.00 0.00; Ru -1.16 -2.15 -0.42; Rh 0.17 -0.99 -2.30; Rh -1.18 1.31 -1.85; Rh 1.53 -2.15 -0.36; Rh 1.50 1.29 -1.87; Rh -2.52 -0.96 -2.24; Rh 2.87 -0.95 -2.22; Rh 0.17 3.58 -1.49"}, "saddle along the step's foot": {"energy_over_the_terrace_site_eV": -0.359, "nearest_neighbours_A": "2 Rh at 2.39, 2 Rh at 2.71", "distance_beyond_the_edge's_row_A": 2.24, "height_over_the_edge's_row_A": -0.06, "most_displaced_atom_of_the_slab": "Rh, by 0.17 Å", "adatom's_Bader_charge_e": 0.01, "adatom's_Hirshfeld_moment_muB": 0.0, "change_in_the_work_function_eV": -0.08, "adatom's_rough_share_of_the_motion_along_the_path": 0.97, "atoms_around_the_adatom_A": "Rh 0.00 0.00 0.00; Rh 0.00 -2.37 -0.28; Rh 0.00 1.39 -1.94; Rh -1.33 -0.97 -2.14; Rh 1.34 -0.97 -2.14; Rh -2.67 1.32 -1.85; Rh 2.67 1.32 -1.85; Ru -2.67 -2.25 -0.36; Ru 2.67 -2.25 -0.36; Rh -1.35 3.58 -1.48; Rh 1.35 3.58 -1.48"}}, "clean_surface": {"work_function_eV": {"PBEsol": 5.06, "r²SCAN+rVV10": 4.99, "RPBE": 4.76}, "largest_Hirshfeld_moment_of_an_atom_muB": {"PBEsol": 0.0, "r²SCAN+rVV10": 1.54, "RPBE": 0.0}}, "free_atom": {"moment_muB": {"PBEsol": 3.0, "r²SCAN+rVV10": 3.0, "RPBE": 3.0}}, "notes_on_the_results": {"doubts": ["For the saddle along the step's foot, the program warned in r²SCAN+rVV10 that it couldn't confirm the electronic state as the lowest.", "The clean slab is magnetic in r²SCAN+rVV10 (up to 1.54 μB on an atom), but not in PBEsol and RPBE. That magnetism may be an error of the functional, which its values then carry."]}, "run_times": ["r²SCAN+rVV10 relaxation of a bulk metal in the DFT code (1 atoms): 9 s on 8 vCPUs (AMD EPYC).", "r²SCAN+rVV10 relaxation of a clean slab (96 atoms): 9,080 s on 16 vCPUs (Intel Xeon).", "PBEsol relaxation of a bulk metal in the DFT code (1 atoms): 8 s on 8 vCPUs (AMD EPYC).", "PBEsol relaxation of a clean slab, 2 runs (96 atoms): 398 to 538 s each on 16 vCPUs (AMD EPYC, Intel Xeon).", "search for sites and paths on the learned potential PET-MAD-S v1.6.0 (97 atoms): 662 s on 8 vCPUs (Intel Xeon).", "PBEsol single points that steer the search in the DFT code, 8 runs (97 atoms): 276 to 736 s each on 16 vCPUs (AMD EPYC, Intel Xeon).", "search for sites and paths on the learned potential PET-MAD-S v1.6.0, corrected to the DFT points so far, 8 runs (97 atoms): 311 to 1,085 s each on 8 vCPUs (AMD EPYC, Intel Xeon).", "PBEsol points that settle a minimum, and its search for lower states, in the DFT code, 3 runs (97 atoms): 748 to 2,185 s each on 16 vCPUs (AMD EPYC, Intel Xeon).", "PBEsol points that settle a saddle, and its search for lower states, in the DFT code (97 atoms): 74 s on one H100.", "PBEsol points that settle a saddle, and its search for lower states, in the DFT code, 4 runs (97 atoms): 742 to 4,931 s each on 16 vCPUs (AMD EPYC, Intel Xeon).", "PBEsol points that settle a minimum, and its search for lower states, in the DFT code, 2 runs (97 atoms): 69 to 75 s each on one H100.", "PBEsol single point of a clean slab, with the search for lower states, in the DFT code (96 atoms): 627 s on 16 vCPUs (AMD EPYC).", "PBEsol states of a free atom in the DFT code (1 atoms): 15 s on 8 vCPUs (AMD EPYC).", "PBEsol single points for the adatom's vibrations in the DFT code, 4 runs (97 atoms): 385 to 1,098 s each on 16 vCPUs (Intel Xeon).", "PBEsol single points for the adatom's vibrations in the DFT code, 2 runs (97 atoms): 25 to 29 s each on one H100.", "r²SCAN+rVV10 single point of a clean slab, with the search for lower states, in the DFT code (96 atoms): 1,778 s on 16 vCPUs (Intel Xeon).", "r²SCAN+rVV10 states of a free atom in the DFT code (1 atoms): 35 s on 8 vCPUs (AMD EPYC).", "r²SCAN+rVV10 points that settle a minimum, and its search for lower states, in the DFT code, 2 runs (97 atoms): 1,203 to 1,370 s each on 32 vCPUs (AMD EPYC).", "r²SCAN+rVV10 points that settle a saddle, and its search for lower states, in the DFT code, 6 runs (97 atoms): 95 to 134 s each on one H100.", "r²SCAN+rVV10 points that settle a saddle, and its search for lower states, in the DFT code, 4 runs (97 atoms): 1,072 to 4,132 s each on 32 vCPUs (AMD EPYC, Intel Xeon).", "r²SCAN+rVV10 points that settle a minimum, and its search for lower states, in the DFT code, 6 runs (97 atoms): 78 to 112 s each on one H100.", "r²SCAN+rVV10 single points that steer the search in the DFT code, 11 runs (97 atoms): 44 to 78 s each on one H100.", "search for sites and paths on the learned potential PET-MAD-S v1.6.0, corrected to the DFT points so far, 2 runs (97 atoms): 358 to 836 s each on 16 vCPUs (AMD EPYC, Intel Xeon).", "RPBE relaxation of a bulk metal in the DFT code (1 atoms): 8 s on 8 vCPUs (AMD EPYC).", "RPBE relaxation of a clean slab, 2 runs (96 atoms): 1,217 to 1,256 s each on 16 vCPUs (Intel Xeon).", "RPBE single point of a clean slab, with the search for lower states, in the DFT code (96 atoms): 2,539 s on 16 vCPUs (Intel Xeon).", "RPBE states of a free atom in the DFT code (1 atoms): 13 s on 8 vCPUs (AMD EPYC).", "RPBE points that settle a minimum, and its search for lower states, in the DFT code, 2 runs (97 atoms): 1,208 to 1,882 s each on 16 vCPUs (AMD EPYC, Intel Xeon).", "RPBE points that settle a saddle, and its search for lower states, in the DFT code (97 atoms): 54 s on one H100.", "RPBE points that settle a saddle, and its search for lower states, in the DFT code, 4 runs (97 atoms): 1,301 to 2,554 s each on 16 vCPUs (AMD EPYC, Intel Xeon).", "RPBE points that settle a minimum, and its search for lower states, in the DFT code, 3 runs (97 atoms): 63 to 80 s each on one H100."]}